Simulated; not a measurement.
{"formula": "Mg3Pd2Pt2", "space_group": "C2/m", "property": "optical response and colour of a metal", "method": {"name": "r²SCAN", "program": "dft", "known_error": "In our tests on 21 metals, its reflectance near 633 nm missed the measured one by 4 percentage points in the median, but by 19 to 28 in copper, TiN and AuAl₂, and in an earlier test by 38 in VN."}, "notes": ["The spectrum is that of independent particles, without local fields or spin–orbit coupling. The free electrons' damping isn't calculated, but taken as 0.1 eV. The transitions between bands are smeared by 0.1 eV, and their lifetimes, which would smooth peaks and dips, are left out.", "A reflectance is a flat surface's at normal incidence, and the colour is that of its mirror reflection in daylight. They and ε are means over polarisations. The film is free-standing and has that mean ε, and the sunlight is AM1.5G. The sphere is far smaller than the wavelength, and a value for a range is a mean over photon energy.", "The lowest plasmon is taken as the first energy at which ε₁ rises through zero with an ε₂ under 2, or under 5 if that zero is sharp."], "values": {"unscreened_plasma_energy_of_free_electrons_eV": 5.64, "least_unscreened_plasma_energy_over_polarisations_eV": 5.56, "polarisation_of_plasmon_and_onset": "none, as they are those of the mean ε", "lowest_plasmon_eV": null, "interband_onset_eV": null, "reflectance_percent": {"450 nm": 51, "550 nm": 56, "633 nm": 60, "650 nm": 61}, "permittivity_at_633_nm": {"ε1": -7.0, "ε2": 13}, "interband_ε2": {"0.5 eV": 72, "0.75 eV": 47, "1 eV": 25, "1.25 eV": 19, "1.5 eV": 16, "2 eV": 12, "3 eV": 8.7, "5 eV": 5.5}, "plasmonic_quality_−ε1/ε2_at_633_nm": 0.55, "colour_CIELAB": {"L*": 80, "a*": 1, "b*": 5, "C*": 5}, "sunlight_absorbed_by_an_opaque_piece_percent": 33, "daylight_through_a_10_nm_film_percent": 34, "width_of_hyperbolic_range_eV": 0.0, "absorption_of_a_small_sphere_in_water_um2_per_um3": {"400 to 700 nm": 24, "700 to 1350 nm": 5.3}, "mean_interband_ε2_from_800_to_2500_nm": 34}, "structure": {"cell": {"a": 7.65, "b": 4.396, "c": 6.953, "beta": 111.19}, "sites": [["Mg", "2a", 0, 0, 0], ["Mg", "4i", 0.4264, 0, 0.2809], ["Pd", "4i", 0.2854, 0, 0.8556], ["Pt", "4i", 0.1361, 0, 0.4093]], "relaxed_in": "r²SCAN", "starting_structure": "a calculated one from the Alexandria database"}, "ground_state": {"method": "r²SCAN", "program": "dft", "energy_above_hull_meV_per_atom": 112, "magnetic_order": "none"}, "notes_on_the_results": {"notes": ["The free electrons' plasma energy is 5.64 eV (5.8 nearly perpendicular to the ab plane, 5.6 at 3° from a and 5.6 along b). The mean ε₁ first rises through zero at 6.82 eV, but with an ε₂ of 2.7 that is too damped to count as a plasmon. With such a loss a zero counts only if its width is under a fifth of its energy, and this one's width is 3.93 eV. The mean ε has no plasmon up to 24 eV.", "The mean ε₂ of the transitions between bands is already over 1 at 0.3 eV, the lowest energy that is looked at, so no onset is given.", "At 633 nm, by axis, ε is −10 + 12i perpendicular to the ab plane, −5.5 + 13i along a and −5.4 + 13i along b. Depending on the polarisation, the reflectance runs from 57 to 67%, a contrast of 10 points.", "The absorption of a small sphere of it in water has no strong, clear peak between 0.5 and 5 eV, but rises to 80 μm² per μm³ by 5 eV. The sphere's plasmon needs ε₁ near −3.5 and a small ε₂.", "From 6.70 eV to 6.87 eV, ε₁ is negative for one polarisation and positive for another. But to count as hyperbolic it has to be larger in size than ε₂ in both, and no such range is 0.05 eV wide. Within that stretch it comes nearest at 6.79 eV, where ε is −0.12 + 2.8i along a and 0.11 + 2.6i perpendicular to the ab plane.", "The remaining notes are on the crystal's structure and ground state.", "The crystal's structure is within 0.1 Å of space group R-3m."]}, "run_times": {"this_property": ["r²SCAN single point with independent-particle optics (7 atoms, 540 k-points, 107 bands, k·p interpolation between the k-points): 2.6 min on 4 vCPUs (Intel Xeon)."]}}